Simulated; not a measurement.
{"formula": "Sc8As3Te4Se", "space_group": "R-3m", "property": "plasma frequency and Fermi velocity", "method": {"name": "r²SCAN", "program": "The DFT code and BoltzTraP2 26.3.1", "known_error": "In our tests on 28 metals, its plasma frequencies missed the measured ones by 13% in the median and were mostly too high, most of all in the magnets Fe and FeSn, at 1.7 and 2.6 times the measured."}, "notes": ["The sums over the Fermi surface are at 300 K, without spin–orbit coupling. The plasma frequency is Drude's, unscreened. All electrons are taken to have one mean free path λ, which isn't calculated. Correlations that make electrons heavier are left out."], "caution": "Some of these results are doubtful; see the notes after them.", "values": {"plasma_frequency_eV": 3.1, "rms_fermi_velocity_1e5_m_per_s": 4.22, "resistivity_times_mean_free_path_1e-16_ohm_m2": 23.1, "lowest_plasma_frequency_eV": 2.16, "highest_plasma_frequency_eV": 3.48, "resistivity_times_mean_free_path_along_best_axis_1e-16_ohm_m2": 18.6, "resistivity_times_mean_free_path_along_worst_axis_1e-16_ohm_m2": 44.0}, "structure": {"cell": {"a": 7.964, "c": 20.04}, "sites": [["Sc", "6c", 0, 0, 0.2376], ["Sc", "18h", 0.1631, 0.8369, 0.0955], ["As", "9d", 0.5, 0, 0.5], ["Te", "3a", 0, 0, 0], ["Te", "9e", 0.5, 0, 0], ["Se", "3b", 0, 0, 0.5]], "relaxed_in": "r²SCAN", "starting_structure": "a calculated one from the Alexandria database"}, "ground_state": {"method": "r²SCAN", "program": "dft", "energy_above_hull_meV_per_atom": 36, "magnetic_order": "none"}, "notes_on_the_results": {"notes": ["The plasma frequency is 3.48 eV in the ab plane and 2.16 along c, with a root mean square of 3.10. On their own k-mesh, these sums have 0.47 states per eV and atom at the Fermi level.", "The resistivity times λ is 18.6 × 10⁻¹⁶ Ω m² in the ab plane and 44.0 along c, with a harmonic mean of 23.1.", "A check of the slopes at some points suggests that the interpolation makes the plasma frequency about 4% too low."]}, "run_times": {"this_property": ["r²SCAN single point with band energies, 21 runs (16 atoms, 5×5×5 k-mesh): from 6 s (bands at 32 k-points) to 5.3 min (bands at 1,317 k-points) on 16 vCPUs, summing to 29 min.", "BoltzTraP2, band interpolation and Boltzmann transport, 5 runs (16 atoms): from 2 s (7 bands, 80 irreducible k-points) to 9 s (7 bands, 1,156 irreducible k-points) on 4 vCPUs (AMD EPYC), summing to 19 s.", "BoltzTraP2, band interpolation and Boltzmann transport, 2 runs (16 atoms, 7 bands): 40 s (3,281 irreducible k-points) and 7.5 min (9,224 irreducible k-points) on 32 vCPUs.", "Together these used 12 vCPU-hours."]}}